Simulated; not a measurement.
{"formula": "CaAgVO4", "space_group": "P2_1/m", "property": "band gap under pressure", "method": {"name": "r²SCAN, from cells of slightly less and more volume with the shape and atoms relaxed, at 0 K", "program": "dft", "known_error": "In our tests of r²SCAN on nine mostly stiff crystals without moments, the gap's dE/d ln V was on average 1.0 eV from the measured one and its dE/dP 7 meV per GPa, though a soft crystal's error per GPa can be many times that."}, "notes": ["The remaining notes are on the crystal's structure and ground state.", "r²SCAN puts Cu's and Ag's filled d levels too high, so such a compound's gap is typically 0.8 to 1.5 eV too narrow, and can close."], "caution": "Some of these results are doubtful; see the notes after them.", "structure": {"cell": {"a": 6.078, "b": 5.947, "c": 6.743, "beta": 86.37}, "sites": [["Ag", "2e", -0.0199, 0.25, 0.1204], ["Ca", "2e", 0.6714, 0.25, 0.577], ["V", "2e", 0.1702, 0.25, 0.649], ["O", "2e", 0.0583, 0.25, 0.4244], ["O", "2e", 0.9368, 0.25, 0.8139], ["O", "4f", 0.3438, 0.0265, 0.6649]], "relaxed_in": "r²SCAN", "starting_structure": "a calculated one from the Alexandria database"}, "values": {"gap_slope_with_pressure_meV_per_GPa": -98.5, "gap_slope_with_log_volume_eV": 2.48, "least_direct_gap_slope_with_log_volume_eV": 1.78, "hydrostatic_bulk_modulus_GPa": 25.1}, "ground_state": {"method": "r²SCAN", "program": "dft", "energy_above_hull_meV_per_atom": 88, "band_gap_eV": 3.11, "magnetic_order": "none"}, "notes_on_the_results": {"notes": ["With 2% less and more volume (steps of 0.02 in ln V), and the shape and atoms relaxed, the pressure changes by +0.55 and −0.46 GPa, which is a bulk modulus of 25.1 GPa. Each 1% of volume changes a by 0.19%, b by 0.72% and c by 0.05%, and the angles too.", "The r²SCAN gap changes by −48 meV when squeezed and by +51 meV when stretched, so dE/d ln V is 2.48 eV and dE/dP is −98.5 meV per GPa.", "The least direct gap changes by −35 meV when squeezed and by +36 meV when stretched, so its dE/d ln V is 1.78 eV and its dE/dP is −70.8 meV per GPa.", "In this method a strain lowers the structure's energy, so it is mechanically unstable, and these results are for it with its symmetry kept.", "The remaining notes are on the crystal's structure and ground state.", "The crystal lies 88 meV per atom above another structure of this formula, in space group Pnma."]}, "run_times": {"this_property": ["r²SCAN relaxation in a fixed cell, 7 runs (14 atoms, 160 k-points): from 13 s (4 steps) to 38 s (6 steps) on 16 vCPUs, summing to 2.5 min.", "r²SCAN single point with band energies, 2 runs (14 atoms, 40 k-points, bands at 47 k-points): 23 s each on 4 vCPUs (Intel Xeon).", "r²SCAN single point with band energies (14 atoms, 36 k-points, bands at 71 k-points): 6 s on 16 vCPUs (AMD EPYC).", "Together these used 44 vCPU-minutes."]}}